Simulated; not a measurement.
{"material": "amorphous SiO₂/largely crystalline HfO₂ with an oxide layer of 75% Ba and 25% Sr", "family": "dipole layers between amorphous silica and largely crystalline hafnia", "design": {"dopant": "Sr", "codopant": "Ba", "share": 75}, "added_cations_1e14_per_cm2": {"Ba": 5.44, "Sr": 1.81}, "method": "Learned potentials made this structure. NEP89 quenched the two films, and PET-MAD relaxed them, and then, with every mass set to 25 u, melted the middle of the stack at 5000 K, held it at 3200 K for 4.5 ps, cooled it to 1400 K in 9 ps and then to 100 K, and relaxed it. r²SCAN at 500 eV (PAW, Γ point, dipole correction) then relaxed it for up to 12 steps, towards 0.12 eV/Å. Atoms tagged 0 stayed where the potentials put them, and those tagged 2 moved as one body. The undoped stacks' and crystalline oxides' values were calculated beforehand in the DFT code, with the same PAW files. A threshold shift is the vacuum step of a blank, which is the same stack with a layer of HfO₂, less this stack's.", "check_against_measurements": "This method missed its check: for six elements, differences between mean shifts were 0.32 V off, where 0.25 was allowed and predicting no change gives 0.44. That supports a large change's direction, and not its size. The other quantities are unchecked. No measured shift was compared for Ba. Measured with Sr alone, in other stacks: the most negative of five caps of unknown dose (Kirsch et al., Applied Physics Letters, 2008), whose shifts were 0.25 to 0.6 V in size (Sivasubramani et al., VLSI Symposium 2007).", "limits": "There is no silicon channel, gate metal or fixed charge, and the layer was put at the interface by hand. The potentials have no explicit long-range electrostatics. PET-MAD's energies favour large dipoles more than r²SCAN's do, so it probably exaggerates differences between layers. The slab's free faces can set its gap. The melt's height is fixed by an assumed volume for each oxide, which the added thickness mostly repeats.", "note": "This is one small glass. Its step scatters from glass to glass by 0.6 to 1.2 V, depending on the layer, so only the mean of many is a prediction. A state's shares are as the DFT code divides it among the atoms, and another division would give other shares.", "zero_of_the_shifts": "The blank only adds HfO₂ to HfO₂, which should shift nothing, yet its vacuum step lies 0.26 ± 0.05 V from that of the stack with no layer, for an unknown cause. So the zero of these shifts is unsure by about that much, and those from the blank were mostly more negative than the measured ones.", "threshold_shift_of_all_cells_V": {"mean": -1.369, "standard_error": 0.078, "cells": 128, "mean_from_the_stack_with_no_layer": -1.104}, "r2SCAN": {"vacuum_step_hafnia_less_silica_eV": 1.171, "slab_gap_eV": 2.999, "highest_filled_state_shares": {"Si": 0.0, "O": 0.93, "Hf": 0.04, "Ba": 0.02, "Sr": 0.01}, "lowest_empty_state_shares": {"Si": 0.25, "O": 0.68, "Hf": 0.0, "Ba": 0.02, "Sr": 0.04}, "threshold_shift_V": -2.787, "largest_force_left_eV_per_angstrom": 0.709, "dopants": {"Ba": {"effective_coordination_number": 5.05, "oxygen_bond_angstrom": 2.679, "share_of_its_oxygens_on_Si": 0.52, "share_of_its_oxygens_on_Hf": 0.52}, "Sr": {"effective_coordination_number": 3.62, "oxygen_bond_angstrom": 2.405, "share_of_its_oxygens_on_Si": 0.75, "share_of_its_oxygens_on_Hf": 0.25}}, "Si_O_Si_bridges": 43, "oxygens_on_one_Si": 10, "O_O_bonds": 0}, "structure_from_the_learned_potentials": {"cell_angstrom": [10.5, 10.5, 30.0], "elements": "Si O Si O O O O O O Si O O O O Si Si O Si O Si O O O O Si O Si Si O O Si O O Si Si Si O O O Si O Si O O O Si Si Si Si O O O O O O O O O O O Si Si O O Si O O Si O O O O Hf O O O O O O O O O O O Hf Hf Hf O Hf O O O O O Hf Hf O O Hf O Hf O O O Hf O O O O Hf Hf O O Hf O O O O Hf Hf O O Hf Hf O O Hf O O Hf O O O Hf Hf O O O Hf O Hf O Hf O O Ba Ba Sr O Sr O O O O Ba Ba O Ba O Ba", "tags": "1110101011001010111000011000011000001001101011011110011011100010000111001111212221121112122211122121222212112221222121112112111221111221122122221111111111111111", "positions_angstrom": [[5.951, 9.847, 10.915], [0.082, 0.855, 10.711], [1.763, 8.063, 13.274], [9.895, 1.526, 6.424], [9.915, 10.215, 15.91], [2.95, 8.216, 5.702], [5.467, 8.454, 10.208], [3.954, 6.67, 9.127], [7.683, 9.318, 17.106], [0.055, 0.151, 12.314], [7.539, 0.433, 5.655], [5.524, 9.154, 5.627], [3.341, 7.81, 13.205], [8.316, 4.594, 8.068], [7.947, 8.884, 12.914], [4.426, 3.384, 8.95], [0.09, 1.416, 13.272], [6.978, 5.299, 8.823], [2.28, 2.096, 10.649], [0.412, 2.685, 6.967], [1.203, 8.597, 7.613], [1.874, 0.763, 8.591], [1.94, 2.366, 6.551], [7.196, 5.551, 10.435], [8.295, 5.833, 11.674], [10.326, 4.081, 6.402], [7.068, 9.426, 6.097], [8.041, 10.284, 8.697], [0.317, 2.795, 8.596], [6.365, 6.765, 8.279], [3.296, 3.219, 13.775], [9.375, 7.399, 7.647], [2.1, 6.208, 7.196], [9.219, 7.242, 6.03], [4.06, 9.236, 6.356], [2.875, 1.327, 7.401], [9.195, 9.734, 12.321], [3.12, 4.274, 8.621], [8.546, 5.795, 5.705], [8.31, 10.132, 15.784], [6.502, 9.499, 12.398], [1.636, 7.568, 6.423], [7.985, 7.333, 12.319], [5.764, 4.244, 8.596], [7.589, 1.042, 15.595], [3.816, 1.775, 11.232], [8.265, 1.59, 6.532], [5.122, 7.751, 8.784], [0.49, 6.781, 10.721], [4.609, 3.034, 10.528], [7.329, 10.285, 10.133], [0.289, 7.352, 5.497], [3.415, 0.221, 6.358], [9.713, 5.812, 10.816], [1.026, 7.048, 12.187], [9.588, 9.929, 8.361], [8.432, 4.681, 12.728], [4.711, 0.428, 10.888], [7.936, 8.939, 14.545], [7.849, 1.303, 8.111], [10.303, 8.498, 8.411], [2.657, 5.803, 8.671], [1.579, 5.944, 9.856], [7.112, 9.356, 7.729], [8.732, 4.411, 6.524], [4.313, 8.902, 7.908], [8.168, 8.371, 5.496], [1.051, 1.63, 9.648], [1.296, 9.614, 12.717], [0.074, 8.135, 9.949], [4.19, 2.051, 8.047], [7.878, 3.098, 6.031], [4.132, 10.239, 18.764], [4.184, 3.37, 20.638], [0.694, 5.947, 20.788], [2.695, 8.86, 19.3], [0.726, 4.311, 24.503], [4.314, 5.316, 17.011], [4.228, 4.311, 24.503], [0.727, 9.56, 24.504], [9.479, 1.902, 22.494], [4.194, 0.774, 20.737], [0.558, 4.845, 16.878], [7.728, 9.559, 24.503], [7.565, 10.083, 19.058], [4.154, 4.853, 18.915], [6.196, 7.258, 20.373], [4.229, 9.559, 24.504], [2.316, 7.246, 20.407], [5.978, 9.877, 22.684], [5.976, 1.904, 22.494], [9.479, 9.876, 22.683], [7.633, 0.739, 20.824], [5.806, 3.567, 18.732], [0.71, 4.648, 18.867], [2.477, 8.409, 24.074], [4.224, 7.119, 24.441], [2.324, 6.08, 18.809], [9.479, 3.16, 24.076], [0.716, 3.232, 20.492], [4.228, 5.744, 22.973], [7.73, 4.31, 24.504], [7.73, 7.118, 24.444], [4.229, 1.87, 24.451], [9.555, 7.285, 20.312], [2.478, 4.629, 22.685], [7.777, 6.023, 20.874], [2.276, 0.818, 18.746], [9.479, 4.624, 22.681], [5.978, 3.159, 24.077], [9.479, 8.409, 24.075], [9.446, 0.517, 18.966], [0.728, 7.118, 24.448], [4.229, 0.497, 22.978], [2.472, 7.155, 22.49], [4.252, 6.32, 20.67], [0.729, 1.869, 24.45], [4.079, 9.876, 16.86], [7.736, 4.59, 18.767], [0.788, 9.899, 19.395], [2.48, 1.907, 22.496], [7.888, 8.518, 20.278], [9.457, 2.098, 20.323], [2.478, 3.161, 24.078], [0.722, 0.753, 20.892], [5.597, 8.828, 19.194], [2.486, 2.221, 20.318], [5.979, 4.627, 22.686], [5.979, 7.152, 22.492], [5.897, 2.229, 20.345], [9.537, 3.294, 18.646], [2.548, 3.557, 18.702], [7.714, 3.237, 20.406], [7.729, 0.494, 22.976], [0.728, 5.746, 22.974], [7.735, 4.314, 16.838], [0.699, 8.522, 20.882], [7.728, 1.868, 24.446], [0.73, 0.497, 22.977], [2.206, 4.203, 13.06], [7.73, 5.744, 22.974], [9.481, 7.152, 22.492], [5.978, 8.41, 24.074], [2.479, 9.881, 22.687], [1.222, 7.755, 14.758], [5.489, 7.691, 16.641], [4.473, 5.882, 12.149], [0.08, 3.568, 12.21], [10.161, 8.415, 18.63], [2.434, 5.346, 15.608], [9.405, 5.9, 18.828], [4.603, 4.159, 14.002], [5.978, 0.895, 18.731], [6.236, 6.141, 18.754], [5.675, 2.841, 16.175], [9.748, 7.212, 16.452], [3.714, 1.905, 12.817], [1.98, 0.135, 15.408], [2.764, 2.636, 15.178], [9.61, 2.699, 16.133]]}, "structure_after_r2SCAN": {"cell_angstrom": [10.5, 10.5, 30.0], "elements": "Si O Si O O O O O O Si O O O O Si Si O Si O Si O O O O Si O Si Si O O Si O O Si Si Si O O O Si O Si O O O Si Si Si Si O O O O O O O O O O O Si Si O O Si O O Si O O O O Hf O O O O O O O O O O O Hf Hf Hf O Hf O O O O O Hf Hf O O Hf O Hf O O O Hf O O O O Hf Hf O O Hf O O O O Hf Hf O O Hf Hf O O Hf O O Hf O O O Hf Hf O O O Hf O Hf O Hf O O Ba Ba Sr O Sr O O O O Ba Ba O Ba O Ba", "tags": "1110101011001010111000011000011000001001101011011110011011100010000111001111212221121112122211122121222212112221222121112112111221111221122122221111111111111111", "positions_angstrom": [[5.863, 9.918, 10.868], [-0.011, 0.881, 10.614], [1.666, 8.346, 13.303], [9.895, 1.526, 6.424], [9.439, 10.654, 15.85], [2.95, 8.216, 5.702], [5.402, 8.498, 10.192], [3.954, 6.67, 9.127], [7.071, 9.729, 16.845], [-0.113, 0.22, 12.206], [7.539, 0.433, 5.655], [5.524, 9.154, 5.627], [3.235, 8.178, 13.664], [8.316, 4.594, 8.068], [7.82, 8.982, 12.852], [4.426, 3.384, 8.95], [-0.226, 1.479, 13.148], [6.984, 5.297, 8.848], [2.236, 2.076, 10.638], [0.412, 2.685, 6.967], [1.203, 8.597, 7.613], [1.874, 0.763, 8.591], [1.94, 2.366, 6.551], [7.319, 5.577, 10.416], [8.26, 5.917, 11.769], [10.326, 4.081, 6.402], [7.068, 9.426, 6.097], [8.041, 10.284, 8.697], [0.317, 2.795, 8.596], [6.362, 6.767, 8.298], [2.98, 3.568, 13.46], [9.375, 7.399, 7.647], [2.1, 6.208, 7.196], [9.219, 7.242, 6.03], [4.06, 9.236, 6.356], [2.875, 1.327, 7.401], [9.091, 9.724, 12.166], [3.12, 4.274, 8.621], [8.546, 5.795, 5.705], [7.859, 10.497, 15.613], [6.376, 9.565, 12.339], [1.636, 7.568, 6.423], [7.85, 7.4, 12.358], [5.764, 4.244, 8.596], [7.097, 1.339, 15.225], [3.755, 1.843, 11.258], [8.265, 1.59, 6.532], [5.116, 7.749, 8.787], [0.576, 6.86, 10.746], [4.592, 3.032, 10.511], [7.249, 10.331, 10.09], [0.289, 7.352, 5.497], [3.415, 0.221, 6.358], [9.793, 5.966, 11.117], [1.499, 7.296, 11.97], [9.588, 9.929, 8.361], [8.351, 4.75, 12.814], [4.611, 0.469, 10.898], [7.741, 9.184, 14.441], [7.849, 1.303, 8.111], [10.303, 8.498, 8.411], [2.657, 5.803, 8.671], [1.488, 5.965, 9.748], [7.112, 9.356, 7.729], [8.732, 4.411, 6.524], [4.313, 8.902, 7.908], [8.168, 8.371, 5.496], [1.033, 1.638, 9.632], [1.202, 9.816, 12.621], [0.031, 8.156, 9.949], [4.19, 2.051, 8.047], [7.878, 3.098, 6.031], [3.457, 10.667, 18.464], [3.478, 3.803, 20.297], [0.008, 6.381, 20.431], [2.007, 9.281, 18.923], [0.026, 4.76, 24.15], [3.698, 5.739, 16.731], [3.528, 4.761, 24.15], [0.027, 10.01, 24.151], [8.779, 2.351, 22.141], [3.492, 1.21, 20.376], [-0.129, 5.201, 16.549], [7.028, 10.008, 24.15], [6.858, 10.506, 18.774], [3.458, 5.28, 18.616], [5.517, 7.688, 20.026], [3.529, 10.009, 24.15], [1.617, 7.68, 20.047], [5.278, 10.326, 22.331], [5.276, 2.353, 22.141], [8.779, 10.326, 22.33], [6.919, 1.188, 20.486], [5.129, 4.021, 18.427], [0.009, 5.054, 18.568], [1.777, 8.859, 23.721], [3.524, 7.569, 24.088], [1.613, 6.505, 18.439], [8.779, 3.609, 23.723], [0.031, 3.671, 20.157], [3.528, 6.194, 22.62], [7.03, 4.76, 24.151], [7.03, 7.568, 24.091], [3.529, 2.319, 24.098], [8.864, 7.714, 19.982], [1.777, 5.078, 22.332], [7.089, 6.444, 20.517], [1.588, 1.243, 18.355], [8.779, 5.073, 22.328], [5.278, 3.609, 23.724], [8.779, 8.858, 23.722], [8.732, 0.92, 18.664], [0.028, 7.567, 24.095], [3.529, 0.947, 22.625], [1.772, 7.605, 22.137], [3.558, 6.753, 20.292], [0.029, 2.318, 24.096], [3.5, 10.382, 16.548], [7.046, 5.03, 18.459], [0.085, 10.322, 19.031], [1.78, 2.356, 22.142], [7.198, 8.942, 19.969], [8.766, 2.517, 19.984], [1.778, 3.611, 23.725], [0.05, 1.193, 20.52], [4.912, 9.279, 18.887], [1.787, 2.64, 19.971], [5.279, 5.077, 22.332], [5.279, 7.602, 22.139], [5.214, 2.674, 20.021], [8.849, 3.701, 18.308], [1.865, 3.975, 18.343], [7.031, 3.672, 20.074], [7.029, 0.944, 22.623], [0.027, 6.196, 22.621], [7.047, 4.73, 16.522], [0.015, 8.965, 20.534], [7.028, 2.318, 24.093], [0.029, 0.946, 22.624], [2.11, 4.421, 12.383], [7.03, 6.193, 22.621], [8.781, 7.602, 22.139], [5.278, 8.859, 23.721], [1.779, 10.33, 22.333], [0.71, 7.903, 14.515], [4.811, 8.14, 16.27], [4.113, 6.319, 12.173], [-0.097, 3.593, 12.148], [9.471, 8.807, 18.314], [1.832, 5.646, 15.438], [8.732, 6.303, 18.501], [4.24, 4.499, 13.846], [5.298, 1.349, 18.391], [5.615, 6.616, 18.392], [5.122, 3.092, 15.983], [9.157, 7.521, 16.209], [3.602, 2.114, 12.818], [1.404, 0.706, 15.363], [2.082, 3.159, 14.734], [8.901, 3.221, 15.754]]}, "run_times": ["melt and quench of 2 cells with the learned potential PET-MAD, 64 runs (160 atoms): 3,698 to 8,943 s each on 4 vCPUs (AMD EPYC, Intel Xeon).", "r²SCAN relaxation, 128 runs (160 atoms): 133 to 767 s each on 16 vCPUs (AMD EPYC, Intel Xeon).", "HSE06 single point, 4 runs (160 atoms): 456 to 1,087 s each on 16 vCPUs (AMD EPYC, Intel Xeon)."]}